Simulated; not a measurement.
{"material": "Ni(111) on GaPO₄(01−12) (berlinite structure)", "family": "metal films on oxides and halides", "design": {"metal": "Ni(111)", "substrate": "GaPO4(01-12)"}, "interface": "Ni(111) on GaPO₄(01−12) (berlinite structure)", "metal_structure": "fcc", "model": "A clean film on a clean face, at 0 K. It is strained to a common cell with at least six of its atoms to a layer, and never to a smaller one or a multiple of that, even where the two lattices match, so it usually meets the face at many different sites. The work of adhesion is the work to part them, or twice the metal's surface energy if that is less. The contact angle follows from it by the Young–Dupré equation.", "method": "r²SCAN+rVV10 with PAW at 450 eV, in the DFT code. The learned potential PET-MAD searched for the face's reconstruction and the film's placing, and DFT relaxed the lowest that it found, with the ceramic's lower half held and the film's outer layers rigid. There is no dipole correction. Each material's crystal and surface energy, and an insulator's band edges, were calculated once beforehand, and aren't among this design's timed runs.", "check_against_measurements": {"summary": "The work of adhesion was compared with published wetting, mostly read at second hand (Harding 1970, Ogino 1973, Li 1992, Gladkikh 2015, and others). Nearly all is of liquid drops, whose works were divided by 0.78, the median ratio of the liquids' measured tensions to the calculated surface energies. On 46 pairs, changes were 0.73 J/m² off, against 0.84 for predicting none, but changes of substrate alone were no better than predicting none, and Fe, Co and Ni on silica came out about 1 J/m² too low. So the least change is supported only for a change of metal. A single contact angle, fitted to all pairs, does better, at 0.60. Pairs that reacted in the laboratory were left out, though some are allowed here, such as Ti on MgO. The angle was not scored, and the height and the barrier are unchecked. Three pairs that were found later, on Y₂O₃ and BaTiO₃, were missed by 0.4 to 0.6 J/m², and leave those figures nearly as they are. Only 16 of the listed crystals were compared, so the rest are unchecked, as are films of Sb, Bi and compounds.", "properties": {"work of adhesion": {"bar": "missed, with an error in a change of 0.73 J/m² where at most 0.45 was allowed, and 73% of signs right where 80% were needed", "least_change_taken_as_resolved": "0.8 J/m²"}}, "failed": {"a work of adhesion's change between two substrates": "an error in a change of 0.68 J/m², against a bar of 0.45 and 0.60 for predicting no change"}}, "warnings": ["The pair was screened for reactions by a potential with no spin, which can miss this metal's."], "caution": "Some of these results are doubtful; see the notes after them.", "work_of_adhesion_J_per_m2": 0.98, "work_to_part_J_per_m2": 0.98, "work_to_part_before_sides_relax_J_per_m2": 1.95, "work_to_part_by_PET_MAD_J_per_m2": 0.75, "given_back_as_sides_relax_J_per_m2": {"film": 0.04, "ceramic": 0.93}, "contact_angle_degrees": 127, "metal_surface_energy_J_per_m2": 2.47, "ceramic_surface_energy_mean_of_both_faces_J_per_m2": 1.03, "first_layer_above_highest_ceramic_atom_angstrom": 1.75, "first_layer_to_nearest_ceramic_atom": {"Ni–O": {"least_angstrom": 1.92, "mean_angstrom": 2.78, "film_atoms": 26, "film_atoms_near_the_least": 5, "near_means_within_angstrom": 0.35}, "Ni–Ga": {"least_angstrom": 2.44, "mean_angstrom": 3.59, "film_atoms": 26, "film_atoms_near_the_least": 4, "near_means_within_angstrom": 0.35}, "Ni–P": {"least_angstrom": 3.05, "mean_angstrom": 3.66, "film_atoms": 26, "film_atoms_near_the_least": 8, "near_means_within_angstrom": 0.35}}, "in_the_top_angstrom_of_a_cell_of_the_bare_face": "5 O", "area_angstrom2": 134.3, "film_principal_strains": [0.0199, -0.0268], "angle_as_laid_between_film_shortest_in_plane_bond_and_face_shortest_repeat_degrees": 0.0, "k_mesh": [5, 1, 1], "electron_barrier_with_HSE06_edges_eV": 2.16, "ceramic_HSE06_gap_on_its_mesh_eV": 6.73, "barrier_range_over_the_middle_atoms_eV": 1.27, "barrier_definition": "The bulk's HSE06 conduction edge, lined up on the electrostatic potential at the slab's middle atoms, less the slab's r²SCAN+rVV10 Fermi level. The range is the span of those atoms' line-ups. That span is between single sites of a thin, relaxed slab, and isn't the mean's error. In 173 test designs the innermost atoms alone moved the mean by at most about 0.25 eV.", "bulk_HSE06_and_r2SCAN_edges_seconds_on_16_CPUs": 39, "crystals": ["GaPO₄ is indexed in P3121, with a = 4.845 Å, c = 11.027 Å, as DFT relaxed it. It started from the Crystallography Open Database's entry 1518035, which PET-MAD relaxed first."], "structure_relaxed_by_PET_MAD": {"cell_angstrom": [[4.845, 0.0, 0.0], [0.0, 27.714, 0.0], [0.0, 0.0, 27.798]], "elements": ["O", "O", "O", "O", "O", "O", "O", "O", "Ga", "Ga", "P", "P", "O", "O", "O", "O", "Ga", "Ga", "P", "P", "O", "O", "O", "O", "P", "P", "Ga", "Ga", "O", "O", "O", "O", "O", "O", "O", "O", "O", "O", "O", "O", "O", "O", "O", "O", "Ga", "Ga", "P", "P", "O", "O", "O", "O", "Ga", "Ga", "P", "P", "O", "O", "O", "O", "P", "P", "Ga", "Ga", "O", "O", "O", "O", "O", "O", "O", "O", "O", "O", "O", "O", "O", "O", "O", "O", "Ga", "Ga", "P", "P", "O", "O", "O", "O", "Ga", "Ga", "P", "P", "O", "O", "O", "O", "P", "P", "Ga", "Ga", "O", "O", "O", "O", "O", "O", "O", "O", "Ni", "Ni", "Ni", "Ni", "Ni", "Ni", "Ni", "Ni", "Ni", "Ni", "Ni", "Ni", "Ni", "Ni", "Ni", "Ni", "Ni", "Ni", "Ni", "Ni", "Ni", "Ni", "Ni", "Ni", "Ni", "Ni", "Ni", "Ni", "Ni", "Ni", "Ni", "Ni", "Ni", "Ni", "Ni", "Ni", "Ni", "Ni", "Ni", "Ni", "Ni", "Ni", "Ni", "Ni", "Ni", "Ni", "Ni", "Ni", "Ni", "Ni", "Ni", "Ni", "Ni", "Ni", "Ni", "Ni", "Ni", "Ni", "Ni", "Ni", "Ni", "Ni", "Ni", "Ni", "Ni", "Ni", "Ni", "Ni", "Ni", "Ni", "Ni", "Ni", "Ni", "Ni", "Ni", "Ni", "Ni", "Ni", "Ni", "Ni", "Ni", "Ni", "Ni", "Ni", "Ni", "Ni", "Ni", "Ni", "Ni", "Ni", "Ni", "Ni", "Ni", "Ni", "Ni", "Ni", "Ni", "Ni", "Ni", "Ni", "Ni", "Ni", "Ni", "Ni"], "positions_angstrom": [[3.423, 12.635, 5.5], [3.423, 26.492, 5.5], [2.491, 5.379, 5.709], [2.491, 19.236, 5.709], [3.351, 7.735, 6.13], [3.351, 21.592, 6.13], [0.711, 1.066, 6.092], [0.711, 14.922, 6.092], [3.597, 4.092, 6.609], [3.597, 17.949, 6.609], [2.58, 11.627, 6.325], [2.58, 25.484, 6.325], [2.189, 10.275, 5.687], [2.189, 24.132, 5.687], [2.703, 2.506, 6.592], [2.703, 16.363, 6.592], [4.74, 13.369, 6.599], [4.74, 27.226, 6.599], [2.809, 6.449, 6.788], [2.809, 20.306, 6.788], [3.576, 11.097, 7.419], [3.576, 24.954, 7.419], [0.46, 3.511, 6.568], [0.46, 17.368, 6.568], [1.225, 2.236, 6.932], [1.225, 16.093, 6.932], [3.256, 9.304, 7.031], [3.256, 23.161, 7.031], [1.346, 12.3, 6.93], [1.346, 26.157, 6.93], [3.885, 5.675, 7.597], [3.885, 19.532, 7.597], [1.622, 6.862, 7.692], [1.622, 20.718, 7.692], [3.688, 13.845, 8.04], [3.688, 27.702, 8.04], [1.105, 1.915, 8.437], [1.105, 15.772, 8.437], [3.729, 8.66, 8.71], [3.729, 22.516, 8.71], [0.649, 10.251, 9.437], [0.649, 24.108, 9.437], [3.189, 3.619, 9.442], [3.189, 17.476, 9.442], [1.326, 6.473, 9.5], [1.326, 20.329, 9.5], [3.752, 13.405, 9.506], [3.752, 27.262, 9.506], [3.016, 12.082, 9.761], [3.016, 25.939, 9.761], [0.376, 4.962, 9.894], [0.376, 18.819, 9.894], [2.193, 2.157, 9.899], [2.193, 16.014, 9.899], [4.608, 9.086, 9.899], [4.608, 22.942, 9.899], [0.376, 13.209, 9.904], [0.376, 27.066, 9.904], [2.993, 6.071, 10.168], [2.984, 19.926, 10.174], [3.763, 4.766, 10.3], [3.748, 18.626, 10.29], [1.333, 11.7, 10.317], [1.337, 25.567, 10.346], [3.154, 0.682, 10.354], [3.148, 14.545, 10.362], [0.688, 7.946, 10.315], [0.658, 21.774, 10.33], [3.717, 9.427, 11.118], [3.732, 23.315, 11.109], [1.275, 2.481, 11.469], [1.322, 16.462, 11.528], [3.711, 4.322, 11.804], [3.738, 18.155, 11.777], [1.465, 11.177, 12.072], [1.479, 25.172, 12.163], [3.24, 12.635, 13.145], [3.307, 26.661, 13.116], [1.054, 6.113, 12.07], [1.139, 19.886, 12.189], [3.651, 8.867, 12.856], [3.816, 22.783, 12.854], [1.514, 1.978, 12.918], [1.475, 15.746, 12.981], [0.699, 0.74, 13.254], [0.592, 14.532, 13.094], [2.749, 7.337, 13.455], [2.933, 21.235, 13.311], [0.309, 4.6, 12.875], [0.595, 18.177, 12.454], [2.205, 11.531, 13.371], [2.358, 25.5, 13.381], [2.99, 1.773, 13.214], [2.933, 15.492, 13.255], [0.5, 8.327, 13.331], [0.676, 22.208, 13.235], [1.258, 7.001, 13.314], [1.437, 20.879, 13.356], [3.918, 0.411, 14.166], [3.889, 14.08, 14.172], [1.013, 3.21, 13.784], [0.948, 16.986, 13.811], [2.959, 10.223, 13.868], [3.188, 24.228, 13.79], [1.153, 11.86, 14.423], [1.448, 25.816, 14.605], [0.682, 5.951, 14.347], [1.066, 20.035, 14.568], [7.102, 22.675, 16.373], [4.67, 22.683, 16.37], [3.413, 24.761, 16.321], [5.819, 24.786, 16.238], [4.415, 26.982, 16.319], [3.132, 29.089, 16.293], [6.865, 26.943, 16.196], [5.548, 29.093, 16.323], [4.25, 31.213, 16.354], [2.981, 33.354, 16.394], [6.685, 31.204, 16.298], [5.404, 33.393, 16.266], [4.087, 35.511, 16.381], [2.831, 37.626, 16.239], [6.529, 35.522, 16.399], [5.234, 37.602, 16.367], [3.897, 39.793, 16.367], [2.596, 41.917, 16.301], [6.321, 39.781, 16.257], [5.006, 41.928, 16.307], [3.706, 44.018, 16.346], [2.428, 46.128, 16.396], [6.127, 44.036, 16.298], [4.819, 46.127, 16.406], [3.531, 20.572, 16.4], [5.953, 20.564, 16.35], [7.178, 21.307, 18.332], [4.772, 21.304, 18.331], [3.463, 23.438, 18.331], [5.882, 23.464, 18.301], [4.592, 25.566, 18.283], [3.253, 27.691, 18.285], [7.016, 25.572, 18.286], [5.697, 27.689, 18.288], [4.383, 29.82, 18.318], [3.075, 31.95, 18.316], [6.801, 29.827, 18.294], [5.503, 31.978, 18.281], [4.216, 34.089, 18.319], [2.903, 36.258, 18.315], [6.63, 34.101, 18.328], [5.322, 36.242, 18.338], [4.021, 38.375, 18.303], [2.701, 40.498, 18.299], [6.456, 38.376, 18.287], [5.144, 40.496, 18.307], [3.827, 42.612, 18.325], [2.523, 44.742, 18.321], [6.25, 42.624, 18.288], [4.949, 44.741, 18.323], [3.638, 46.882, 18.352], [6.064, 46.884, 18.344], [2.452, 19.909, 20.297], [4.874, 19.909, 20.297], [3.57, 22.041, 20.297], [5.992, 22.041, 20.297], [4.688, 24.172, 20.297], [3.383, 26.304, 20.297], [7.11, 24.172, 20.297], [5.806, 26.304, 20.297], [4.502, 28.436, 20.297], [3.197, 30.568, 20.297], [6.924, 28.436, 20.297], [5.62, 30.568, 20.297], [4.315, 32.7, 20.297], [3.011, 34.832, 20.297], [6.738, 32.7, 20.297], [5.433, 34.832, 20.297], [4.129, 36.963, 20.297], [2.824, 39.095, 20.297], [6.551, 36.963, 20.297], [5.247, 39.095, 20.297], [3.942, 41.227, 20.297], [2.638, 43.359, 20.297], [6.365, 41.227, 20.297], [5.06, 43.359, 20.297], [3.756, 45.491, 20.297], [6.179, 45.491, 20.297], [7.172, 22.751, 22.298], [4.75, 22.751, 22.298], [3.446, 24.883, 22.298], [5.868, 24.883, 22.298], [4.564, 27.015, 22.298], [3.259, 29.147, 22.298], [6.986, 27.015, 22.298], [5.682, 29.147, 22.298], [4.377, 31.278, 22.298], [3.073, 33.41, 22.298], [6.8, 31.278, 22.298], [5.495, 33.41, 22.298], [4.191, 35.542, 22.298], [2.886, 37.674, 22.298], [6.613, 35.542, 22.298], [5.309, 37.674, 22.298], [4.005, 39.806, 22.298], [2.7, 41.938, 22.298], [6.427, 39.806, 22.298], [5.123, 41.938, 22.298], [3.818, 44.069, 22.298], [2.514, 46.201, 22.298], [6.241, 44.069, 22.298], [4.936, 46.201, 22.298], [3.632, 20.619, 22.298], [6.054, 20.619, 22.298]]}, "structure_relaxed_by_DFT": {"cell_angstrom": [[4.845, 0.0, 0.0], [0.0, 27.714, 0.0], [0.0, 0.0, 27.798]], "elements": ["O", "O", "O", "O", "O", "O", "O", "O", "Ga", "Ga", "P", "P", "O", "O", "O", "O", "Ga", "Ga", "P", "P", "O", "O", "O", "O", "P", "P", "Ga", "Ga", "O", "O", "O", "O", "O", "O", "O", "O", "O", "O", "O", "O", "O", "O", "O", "O", "Ga", "Ga", "P", "P", "O", "O", "O", "O", "Ga", "Ga", "P", "P", "O", "O", "O", "O", "P", "P", "Ga", "Ga", "O", "O", "O", "O", "O", "O", "O", "O", "O", "O", "O", "O", "O", "O", "O", "O", "Ga", "Ga", "P", "P", "O", "O", "O", "O", "Ga", "Ga", "P", "P", "O", "O", "O", "O", "P", "P", "Ga", "Ga", "O", "O", "O", "O", "O", "O", "O", "O", "Ni", "Ni", "Ni", "Ni", "Ni", "Ni", "Ni", "Ni", "Ni", "Ni", "Ni", "Ni", "Ni", "Ni", "Ni", "Ni", "Ni", "Ni", "Ni", "Ni", "Ni", "Ni", "Ni", "Ni", "Ni", "Ni", "Ni", "Ni", "Ni", "Ni", "Ni", "Ni", "Ni", "Ni", "Ni", "Ni", "Ni", "Ni", "Ni", "Ni", "Ni", "Ni", "Ni", "Ni", "Ni", "Ni", "Ni", "Ni", "Ni", "Ni", "Ni", "Ni", "Ni", "Ni", "Ni", "Ni", "Ni", "Ni", "Ni", "Ni", "Ni", "Ni", "Ni", "Ni", "Ni", "Ni", "Ni", "Ni", "Ni", "Ni", "Ni", "Ni", "Ni", "Ni", "Ni", "Ni", "Ni", "Ni", "Ni", "Ni", "Ni", "Ni", "Ni", "Ni", "Ni", "Ni", "Ni", "Ni", "Ni", "Ni", "Ni", "Ni", "Ni", "Ni", "Ni", "Ni", "Ni", "Ni", "Ni", "Ni", "Ni", "Ni", "Ni", "Ni"], "positions_angstrom": [[3.423, 12.635, 5.5], [3.423, 26.492, 5.5], [2.491, 5.379, 5.709], [2.491, 19.236, 5.709], [3.351, 7.735, 6.13], [3.351, 21.592, 6.13], [0.711, 1.066, 6.092], [0.711, 14.922, 6.092], [3.597, 4.092, 6.609], [3.597, 17.949, 6.609], [2.58, 11.627, 6.325], [2.58, 25.484, 6.325], [2.189, 10.275, 5.687], [2.189, 24.132, 5.687], [2.703, 2.506, 6.592], [2.703, 16.363, 6.592], [4.74, 13.369, 6.599], [4.74, 27.226, 6.599], [2.809, 6.449, 6.788], [2.809, 20.306, 6.788], [3.576, 11.097, 7.419], [3.576, 24.954, 7.419], [0.46, 3.511, 6.568], [0.46, 17.368, 6.568], [1.225, 2.236, 6.932], [1.225, 16.093, 6.932], [3.256, 9.304, 7.031], [3.256, 23.161, 7.031], [1.346, 12.3, 6.93], [1.346, 26.157, 6.93], [3.885, 5.675, 7.597], [3.885, 19.532, 7.597], [1.622, 6.862, 7.692], [1.622, 20.718, 7.692], [3.688, 13.845, 8.04], [3.688, 27.702, 8.04], [1.105, 1.915, 8.437], [1.105, 15.772, 8.437], [3.729, 8.66, 8.71], [3.729, 22.516, 8.71], [0.649, 10.251, 9.437], [0.649, 24.108, 9.437], [3.189, 3.619, 9.442], [3.189, 17.476, 9.442], [1.326, 6.473, 9.5], [1.326, 20.329, 9.5], [3.752, 13.405, 9.506], [3.752, 27.262, 9.506], [3.016, 12.082, 9.761], [3.016, 25.939, 9.761], [0.376, 4.962, 9.894], [0.376, 18.819, 9.894], [2.193, 2.157, 9.899], [2.193, 16.014, 9.899], [4.608, 9.086, 9.899], [4.608, 22.942, 9.899], [0.376, 13.209, 9.904], [0.376, 27.066, 9.904], [3.003, 6.08, 10.133], [2.988, 19.924, 10.153], [3.762, 4.77, 10.302], [3.754, 18.625, 10.299], [1.331, 11.697, 10.334], [1.334, 25.567, 10.361], [3.155, 0.685, 10.34], [3.15, 14.548, 10.346], [0.701, 7.953, 10.292], [0.674, 21.782, 10.307], [3.709, 9.417, 11.103], [3.721, 23.294, 11.098], [1.208, 2.461, 11.409], [1.302, 16.461, 11.492], [3.693, 4.35, 11.801], [3.738, 18.162, 11.781], [1.446, 11.133, 12.056], [1.441, 25.139, 12.146], [3.211, 12.633, 13.066], [3.272, 26.657, 13.038], [1.073, 6.108, 12.012], [1.137, 19.865, 12.136], [3.666, 8.88, 12.859], [3.794, 22.775, 12.863], [1.458, 1.964, 12.866], [1.46, 15.701, 12.926], [0.635, 0.737, 13.206], [0.574, 14.49, 13.004], [2.766, 7.335, 13.398], [2.906, 21.218, 13.282], [0.29, 4.63, 12.881], [0.575, 18.179, 12.517], [2.193, 11.528, 13.348], [2.335, 25.502, 13.354], [2.937, 1.753, 13.12], [2.919, 15.455, 13.182], [0.529, 8.339, 13.249], [0.656, 22.185, 13.182], [1.275, 7.006, 13.247], [1.412, 20.855, 13.316], [3.844, 0.413, 14.147], [3.89, 14.054, 14.15], [0.985, 3.206, 13.726], [0.933, 16.92, 13.793], [2.973, 10.237, 13.85], [3.176, 24.236, 13.761], [1.151, 11.846, 14.398], [1.438, 25.815, 14.572], [0.687, 5.982, 14.288], [1.012, 20.004, 14.509], [7.109, 22.699, 16.373], [4.69, 22.704, 16.375], [3.423, 24.782, 16.305], [5.825, 24.818, 16.257], [4.434, 27.017, 16.33], [3.166, 29.104, 16.308], [6.896, 26.97, 16.18], [5.577, 29.126, 16.331], [4.278, 31.242, 16.346], [3.007, 33.378, 16.379], [6.713, 31.243, 16.287], [5.431, 33.412, 16.273], [4.11, 35.528, 16.375], [2.849, 37.652, 16.227], [6.55, 35.548, 16.401], [5.253, 37.631, 16.349], [3.914, 39.815, 16.368], [2.623, 41.94, 16.311], [6.338, 39.803, 16.274], [5.017, 41.95, 16.308], [3.723, 44.051, 16.332], [2.454, 46.164, 16.381], [6.146, 44.075, 16.278], [4.845, 46.162, 16.39], [3.55, 20.6, 16.379], [5.977, 20.578, 16.344], [7.192, 21.325, 18.334], [4.782, 21.324, 18.34], [3.47, 23.462, 18.337], [5.889, 23.486, 18.306], [4.595, 25.594, 18.281], [3.272, 27.7, 18.3], [7.018, 25.595, 18.292], [5.713, 27.704, 18.306], [4.396, 29.834, 18.334], [3.087, 31.964, 18.311], [6.813, 29.829, 18.294], [5.512, 31.981, 18.292], [4.222, 34.101, 18.329], [2.908, 36.267, 18.321], [6.639, 34.11, 18.336], [5.328, 36.258, 18.337], [4.028, 38.396, 18.3], [2.716, 40.51, 18.316], [6.46, 38.39, 18.3], [5.15, 40.513, 18.324], [3.838, 42.629, 18.338], [2.533, 44.756, 18.317], [6.261, 42.627, 18.281], [4.959, 44.757, 18.32], [3.658, 46.899, 18.341], [6.08, 46.9, 18.353], [2.451, 19.913, 20.318], [4.873, 19.913, 20.318], [3.569, 22.045, 20.318], [5.991, 22.045, 20.318], [4.687, 24.177, 20.318], [3.382, 26.309, 20.318], [7.109, 24.177, 20.318], [5.805, 26.309, 20.318], [4.5, 28.441, 20.318], [3.196, 30.572, 20.318], [6.923, 28.441, 20.318], [5.618, 30.572, 20.318], [4.314, 32.704, 20.318], [3.01, 34.836, 20.318], [6.736, 32.704, 20.318], [5.432, 34.836, 20.318], [4.128, 36.968, 20.318], [2.823, 39.1, 20.318], [6.55, 36.968, 20.318], [5.246, 39.1, 20.318], [3.941, 41.232, 20.318], [2.637, 43.363, 20.318], [6.364, 41.232, 20.318], [5.059, 43.363, 20.318], [3.755, 45.495, 20.318], [6.178, 45.495, 20.318], [7.171, 22.756, 22.32], [4.749, 22.756, 22.32], [3.444, 24.888, 22.32], [5.867, 24.888, 22.32], [4.562, 27.02, 22.32], [3.258, 29.151, 22.32], [6.985, 27.02, 22.32], [5.681, 29.151, 22.32], [4.376, 31.283, 22.32], [3.072, 33.415, 22.32], [6.799, 31.283, 22.32], [5.494, 33.415, 22.32], [4.19, 35.547, 22.32], [2.885, 37.679, 22.32], [6.612, 35.547, 22.32], [5.308, 37.679, 22.32], [4.004, 39.81, 22.32], [2.699, 41.942, 22.32], [6.426, 39.81, 22.32], [5.122, 41.942, 22.32], [3.817, 44.074, 22.32], [2.513, 46.206, 22.32], [6.24, 44.074, 22.32], [4.935, 46.206, 22.32], [3.631, 20.624, 22.32], [6.053, 20.624, 22.32]]}, "notes_on_the_results": {"warnings": ["The ceramic's top, from which the height is taken, is at its highest O, and 0.21 Å above the bare face's. Of the atoms in its outer 1 Å, 5 of 10 O have risen by 0.11 to 0.47 Å, 2 of 2 Ga have risen by 1.00 Å and 1 of 10 O has sunk by 0.20 Å. The rest have kept their heights within 0.1 Å.", "Relaxed from where they part, the two sides would give 1.09 J/m². The work to part is less, since a side lies lower when it's relaxed as it was first made."]}, "run_times": ["search of a film's placings with PET-MAD (212 atoms): 322 s on 16 vCPUs (AMD EPYC).", "r²SCAN+rVV10 relaxation of a slab, 3 runs (104 to 212 atoms): 236 to 1,895 s each on 60 vCPUs (AMD EPYC, Intel Xeon).", "r²SCAN+rVV10 relaxation of a slab, 2 runs (108 atoms): 133 to 1,436 s each on 16 vCPUs (AMD EPYC).", "r²SCAN+rVV10 levels of a slab (212 atoms): 251 s on 60 vCPUs (AMD EPYC)."]}